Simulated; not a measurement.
{"defect": "Ga in place of Al", "place": "0.1 Å into the amorphous Al₂O₃ from interface 2, β-Ga₂O₃(-201) over amorphous Al₂O₃", "stack": "amorphous Al₂O₃ on β-Ga₂O₃(-201)", "series": ["Ga on the Al site of amorphous Al₂O₃ in a stack of amorphous Al₂O₃ on β-Ga₂O₃(-201), by its depth at interface 2, β-Ga₂O₃(-201) over amorphous Al₂O₃"], "model": "The clean cell has 270 atoms and is 10.6 × 10.6 Å in the plane. It repeats 14 Å of β-Ga₂O₃ and 11 Å of amorphous Al₂O₃, with no vacuum. The periodic stack has 14 Å of β-Ga₂O₃(-201), at its own lattice, and 11 Å of amorphous Al₂O₃, with two abrupt interfaces and no hydrogen. The glass was melted and quenched between the crystal's faces, with springs to keep the crystal whole, on the learned potential NEP89, and then annealed on the learned potential PET-MAD, while a restraint kept the layers from polarising along the normal. This one was chosen from 8 that r²SCAN relaxed, by their energies, gaps, built-in fields and odd coordinations. r²SCAN aged it by keeping whichever of 350 local disturbances lowered it, and relaxed its atoms and its period. It keeps a mean in-plane tension of 4 GPa, the interfaces' own included. It is one model of many possible local structures. The Al₂O₃ has partly ordered, following the crystal, with its O in five planes, so it is no true glass, though its band edges are taken as the glass's.", "method": "Plane-wave PAW DFT in our DFT code, with waves that fade out about a cutoff of 510 eV and end at 561, the one k-point (¼, ¼, ¼) and 0.01 eV of Gaussian smearing. The meta-GGA r²SCAN and the screened hybrid HSE06 each relaxed all the atoms, at a fixed lattice. The learned potential PET-MAD, which knows no charge, relaxed 52 starts near this site and proposed 12 forms. Rough neutral single points, and then the relaxed states' orbitals, suggested which charges could be stable with the Fermi level between about 0.0 and 5.8 eV on HSE06's scale below. No charge past ±4 was tried, nor past ±2 in a cell that differs from the clean one only by an O atom or an added H. r²SCAN relaxed the likeliest forms, and some that were built by rule, with the charge 0, −1, −2, −3 or −4. In each charge that it held, it also relaxed any new form among the lowest two that another learned potential found from those forms and 32 or more distortions. That search had two rounds, whose starts and forms are counted together, repeats included. The second had more and other distortions, and handed up to twice as many forms to r²SCAN. HSE06 relaxed the lowest of them and further starts, with the charge 0, −1 or −2. Each charge's lowest state was then solved again, in every functional, with a free spin and a search for lower electronic states. A charge counts only if it stays at the defect. Its periodic images are removed by this study's own solution of Komsa and Pasquarello's model, with a Gaussian charge and a fitted dipole between layers of calculated permittivity, lined up at the far atoms. As a check, HSE06 relaxed each state again in a cell of twice the area, without that search. A layer's band edges are calculated apart, in the same functional on a k-mesh, and lined up by the potential at its inner atoms. They are the bulk material's, and lack a thin layer's confinement, though a monolayer's are those of the lone sheet. A crystal's have r²SCAN's shift from spin–orbit coupling, which nothing else has, and a glass's lie in the tails of its bands. No energy has vibrations or temperature.", "known_errors": "Against 10 measured levels of dangling bonds at Si and SiC under SiO₂, HSE06 was 0.58 eV off on average (28% of the gap). That failed our check, as it did no better between like cases than predicting no change. On Si its +1/0 levels were on average 0.31 eV too low (28%), and its 0/−1 levels 0.13 eV too high (12%). On SiC those of a C adatom over a second-layer C, which may not be the measured centre, were 2.01 eV too high (62%). Against 46 measured levels of main-group defects in bulk crystals, placed in the middle of such stacks' channels, HSE06 gave a value for 43, and was 0.13 eV off on average (7% of the gap). That missed our marks, but beat predicting no change between like cases. Against 24 measured levels of transition metals placed likewise, HSE06 was 0.18 eV off on average (13% of the gap). That passed our check. Against 9 measured levels in insulators, which are less surely assigned, HSE06 gave a value for 7, and was 0.54 eV off on average (8% of the insulator's calculated gap), mostly too low. That missed our marks, but beat predicting no change between like cases. Against 36 measured valence offsets at insulators, HSE06 was 0.73 eV off on average (36% of their size), mostly too low. That missed our marks, but beat predicting no change between like cases. HSE06's isotropic hyperfine couplings were a median of 22% from 9 measured ones. That missed our marks, but beat predicting no change between like cases. This stack's HSE06 barrier for holes from β-Ga₂O₃ into amorphous Al₂O₃, as a mean over its interfaces, is 0.77 eV (14% of the latter layer's calculated gap) under the median of 3 laboratories' measurements, which span 0.8 eV. A 4×4 k-mesh moved r²SCAN's formation energies of seven defects by up to 0.03 eV (about 1%) in a stack on Si that is 12 Å wide, and a Si vacancy's by 0.18 eV (about 5%) in one of 11 Å. The search for forms had one round unless the method says two, and it can miss a lower one, above all in a glass. After one round, a harder search put some charge over 0.1 eV lower in r²SCAN in 18 of 70 random defects, by 0.55 eV on average (19% of those formation energies) and up to 1.3. After two, a third round did so in 8 of 50 others, by 0.47 eV on average (23% of those formation energies) and up to 1.0. A state with fewer than two unpaired electrons had our DFT code's light search for lower electronic states, and its standard one lowered none of 180 such states. In 139 defects, VASP's r²SCAN levels on the same structures differed by 0.02 eV on average (0.8% of the first layer's HSE06 gap).", "notes": ["The defect may have further levels in its own layer's wider gap, since a charge whose orbital lies in the bands of β-Ga₂O₃ can't be kept on it here.", "A level within about 1 eV of an edge of amorphous Al₂O₃ may be that of a carrier which the glass traps by itself, beside the defect.", "In HSE06 the valence band of amorphous Al₂O₃ reaches into the gap of β-Ga₂O₃, to 0.71 eV, so a level or a Fermi level under that lies in that band.", "At a level outside the gap of β-Ga₂O₃, one of the two charges would in time give its carrier to those bands. It stays at the defect here, since this thin cell's gap is wider or its own atoms hold it."], "conventions": "Edges, levels and orbitals count from each functional's own valence edge of β-Ga₂O₃, where that layer comes nearest to the defect. A formation energy has the Fermi level there, and exchanges atoms with α-Ga and fcc Al. A solid element has its r²SCAN structure, a dense k-mesh, and no spin unless it's Cr, Mn, Fe, Co or Ni. A hybrid's energy for a metal is a doubtful zero, as the program often warned there of an unstable state, and its search lowered Co and Ni by 0.1 to 0.3 eV an atom. Atoms keep their numbers in the clean stack. The near atoms' places count from the defect's centre, with z across the layers. Each is at its periodic image nearest that, so a bond may cross the cell's edge. An IAO charge is an atom's charge in our DFT code's intrinsic atomic orbitals. A distortion includes any shift of whole layers against each other, which so small a cell can exaggerate.", "the_site_in_the_clean_stack_in_HSE06": {"atoms": [{"atom": "Al159", "bonds_angstrom": ["O 1.758", "O 1.763", "O 1.795", "O 1.824"], "bond_angles_degrees": [94.9, 100.6, 108.6, 108.7, 110.9, 129.7], "iao_charge": 1.32}]}, "band_edges_eV": {"HSE06": {"β-Ga₂O₃": {"valence": 0.0, "conduction": 4.19}, "amorphous Al₂O₃": {"valence": 0.71, "conduction": 6.15}}, "HISS": {"β-Ga₂O₃": {"valence": 0.0, "conduction": 5.35}, "amorphous Al₂O₃": {"valence": 0.76, "conduction": 7.26}}, "TASK": {"β-Ga₂O₃": {"valence": 0.0, "conduction": 4.22}, "amorphous Al₂O₃": {"valence": 0.72, "conduction": 6.84}}, "r²SCAN": {"β-Ga₂O₃": {"valence": 0.0, "conduction": 3.02}, "amorphous Al₂O₃": {"valence": 0.67, "conduction": 5.04}}, "G₀W₀ from HSE06, in the bulk crystal, on HSE06's scale, with no like correction to the defect's levels": {"known_error": "G₀W₀'s edges aren't shown to be better than the hybrids'. It has no vertex terms or vibrations, its gap of Si is 1.41 eV, or 26% over the 1.12 measured at room temperature, and a start from r²SCAN made seven crystals' gaps 6 to 15% narrower.", "β-Ga₂O₃": {"valence": -1.09, "conduction": 4.38}}}, "lowest held charges as the Fermi level rises through the gap of β-Ga₂O₃": {"HSE06": ["0"], "HISS": ["0"], "TASK": ["0"], "r²SCAN": ["0"]}, "charge_transition_levels": [{"charges": "0/−1", "eV": {"HSE06": 5.41, "HISS": 6.27, "TASK": 4.85, "r²SCAN": 4.41}, "against β-Ga₂O₃": {"over the conduction edge": ["HSE06", "HISS", "TASK", "r²SCAN"]}, "in_HSE06": {"both_charges_can_be_the_lowest": false, "mass_weighted_distortion_angstrom_root_u": 6.7, "note": "The two charges differ in their bonds, so the distortion and any relaxation energy include that rebonding, which may have a barrier.", "from the edges of β-Ga₂O₃, eV": {"over_valence": 5.41, "under_conduction": -1.22}, "from the edges of amorphous Al₂O₃, eV": {"over_valence": 4.7, "under_conduction": 0.73}, "at the fixed atoms of charge −1": {"vertical_level_eV": 3.15, "relaxation_energy_eV": 2.27}, "eV in a cell of twice the area": 5.42}}, {"charges": "0/−2", "eV": {"HSE06": 5.07, "HISS": 5.88, "TASK": 4.66, "r²SCAN": 4.16}, "against β-Ga₂O₃": {"over the conduction edge": ["HSE06", "HISS", "TASK", "r²SCAN"]}, "in_HSE06": {"both_charges_can_be_the_lowest": true, "note": "The two charges differ in their bonds, so the distortion and any relaxation energy include that rebonding, which may have a barrier.", "from the edges of β-Ga₂O₃, eV": {"over_valence": 5.07, "under_conduction": -0.88}, "from the edges of amorphous Al₂O₃, eV": {"over_valence": 4.36, "under_conduction": 1.08}, "eV in a cell of twice the area": 5.09}}, {"charges": "−1/−2", "eV": {"HSE06": 4.73, "HISS": 5.49, "TASK": 4.48, "r²SCAN": 3.9}, "against β-Ga₂O₃": {"over the conduction edge": ["HSE06", "HISS", "TASK", "r²SCAN"]}, "in_HSE06": {"both_charges_can_be_the_lowest": false, "note": "The two charges differ in their bonds, so the distortion and any relaxation energy include that rebonding, which may have a barrier.", "from the edges of β-Ga₂O₃, eV": {"over_valence": 4.73, "under_conduction": -0.54}, "from the edges of amorphous Al₂O₃, eV": {"over_valence": 4.02, "under_conduction": 1.42}, "at the fixed atoms of charge −2": {"vertical_level_eV": 3.11, "relaxation_energy_eV": 1.62}, "eV in a cell of twice the area": 4.77}}], "U = E(q+1) + E(q−1) − 2E(q), in eV, by q": {"−1": {"HSE06": -0.68, "HISS": -0.79, "TASK": -0.37, "r²SCAN": -0.51}}, "charge_states": [{"charge": "0", "formation_energy_eV": {"HSE06": 2.78, "HISS": 2.95, "r²SCAN": 2.85}, "in_HSE06": {"net_spin_moment_mu_B": 0, "atoms": [{"atom": "Ga271", "bonds_angstrom": {"O252": 1.827, "O241": 1.831, "O128": 1.861, "O133": 1.924}, "bond_angles_degrees": [92.2, 98.6, 106.9, 108.2, 112.1, 132.7], "iao_charge": 1.14}], "new_bonds_angstrom": {"O128–Ga271": 1.86, "O133–Ga271": 1.92, "O241–Ga271": 1.83, "O252–Ga271": 1.83}, "largest_move_of_a_host_atom_angstrom": {"within 5 Å": 0.11, "beyond": 0.03}, "included_correction_for_periodic_images_eV": 0.0, "near_atoms_angstrom": {"Ga271": [0.0, 0.0, 0.0], "O252": [0.25, -1.58, -0.88], "O241": [0.33, 1.45, -1.07], "O128": [-1.18, 0.53, 1.34], "O133": [1.47, -0.13, 1.24], "Ga6": [-0.15, -0.68, 2.62], "O139": [-0.72, -2.23, 1.53], "Al184": [2.04, 1.74, -1.54], "Ga5": [2.75, -1.4, 0.58], "Al172": [-0.66, -1.93, -2.39], "Al157": [-0.92, 2.7, -1.63], "O123": [0.95, 2.86, 1.44], "Ga1": [0.34, -3.37, 0.46], "O235": [3.24, 0.5, -1.05], "Ga11": [-0.85, 2.4, 2.32], "O258": [-0.3, -0.41, -3.42], "O208": [-2.34, -1.94, -1.76]}}, "change of HSE06's formation energy in a cell of twice the area, eV": 0.0, "higher_forms_without_the_electronic_search": {"r²SCAN": [{"eV_higher": 1.17, "net_spin_moment_mu_B": 0, "new_bonds_angstrom": {"Ga1–O252": 1.97, "Ga5–O252": 2.21, "O123–Ga271": 1.93, "O128–Ga271": 1.83, "O133–Ga271": 1.88, "O139–Al185": 2.18, "Al157–O207": 2.09, "O241–Ga271": 1.77}, "broken_bonds_angstrom": {"Ga15–O123": 2.49}}, {"eV_higher": 1.28, "net_spin_moment_mu_B": 0, "new_bonds_angstrom": {"Ga5–O235": 2.11, "O128–Ga271": 1.92, "O133–Ga271": 1.89, "O149–Al157": 1.88, "Al184–O216": 2.03, "Al184–O228": 2.0, "Al184–O237": 1.99, "O241–Ga271": 1.79, "O252–Ga271": 1.84}, "broken_bonds_angstrom": {"Al157–O228": 2.47, "Al184–O235": 3.77}}]}}, {"charge": "−1", "formation_energy_eV": {"HSE06": 8.2, "HISS": 9.22, "r²SCAN": 7.26}, "in_HSE06": {"net_spin_moment_mu_B": 1, "atoms": [{"atom": "Ga271", "bonds_angstrom": {"O241": 1.906, "O128": 1.929, "O252": 1.978}, "bond_angles_degrees": [102.9, 108.0, 132.4], "iao_charge": 0.82}], "new_bonds_angstrom": {"O128–Ga271": 1.93, "O241–Ga271": 1.91, "O252–Ga271": 1.98}, "largest_move_of_a_host_atom_angstrom": {"within 5 Å": 0.23, "beyond": 0.06}, "hirshfeld_spins": {"Ga271": 0.46, "O252": 0.11, "O128": 0.08}, "hyperfine_couplings_MHz": [{"atom": "Ga271", "isotope": "Ga-69", "isotropic": 4651.8, "principal_values": [4577.9, 4581.9, 4795.5]}, {"atom": "O252", "isotope": "O-17", "isotropic": -94.3, "principal_values": [-131.3, -76.1, -75.7]}, {"atom": "O128", "isotope": "O-17", "isotropic": -105.4, "principal_values": [-130.6, -93.0, -92.5]}, {"atom": "O241", "isotope": "O-17", "isotropic": -90.7, "principal_values": [-110.1, -81.1, -80.9]}], "localised_orbitals": [{"eV": 3.83, "spin": "up", "filling": 1.0, "share_on_the_near_atoms": 0.89, "largest_shares": {"Ga271": 0.45, "O252": 0.11, "O128": 0.09}}], "included_correction_for_periodic_images_eV": 0.07, "near_atoms_angstrom": {"Ga271": [-0.64, -0.04, -0.32], "O241": [0.29, 1.47, -1.03], "O252": [0.32, -1.67, -0.89], "O128": [-1.21, 0.59, 1.41], "O133": [1.48, -0.09, 1.33], "Ga6": [-0.06, -0.64, 2.47], "O139": [-0.74, -2.21, 1.5], "Al184": [1.99, 1.7, -1.49], "Ga5": [2.68, -1.32, 0.54], "Al172": [-0.64, -1.98, -2.39], "Al157": [-0.92, 2.7, -1.62], "Ga1": [0.36, -3.3, 0.4], "O123": [0.97, 2.91, 1.46], "O235": [3.21, 0.46, -1.04], "Ga11": [-0.84, 2.41, 2.34], "O258": [-0.29, -0.45, -3.43], "O208": [-2.34, -2.02, -1.82]}}, "change of HSE06's formation energy in a cell of twice the area, eV": 0.0}, {"charge": "−2", "formation_energy_eV": {"HSE06": 12.93, "HISS": 14.71, "r²SCAN": 11.16}, "in_HSE06": {"net_spin_moment_mu_B": 0, "atoms": [{"atom": "Ga271", "bonds_angstrom": {"O128": 2.028, "O241": 2.048}, "bond_angles_degrees": [96.0], "iao_charge": 0.51}, {"atom": "Ga4", "bonds_angstrom": {"O134": 1.822, "O141": 1.853, "O142": 1.87, "O199": 2.047}, "bond_angles_degrees": [85.8, 99.9, 106.7, 108.5, 110.0, 142.1], "iao_charge": 1.15, "iao_charge_in_the_clean_stack": 1.16}, {"atom": "O235", "bonds_angstrom": {"Al198": 1.777, "Al184": 1.793, "Ga5": 2.103}, "bond_angles_degrees": [88.4, 126.2, 131.5], "iao_charge": -0.86, "iao_charge_in_the_clean_stack": -0.85}], "new_bonds_angstrom": {"Ga1–O252": 1.9, "Ga5–O235": 2.1, "O128–Ga271": 2.03, "O241–Ga271": 2.05}, "broken_bonds_angstrom": {"Ga4–O235": 2.61}, "largest_move_of_a_host_atom_angstrom": {"within 5 Å": 0.52, "beyond": 0.23}, "localised_orbitals": [{"eV": 3.74, "spin": "both", "filling": 1.0, "share_on_the_near_atoms": 0.91, "largest_shares": {"Ga271": 0.48, "O252": 0.09, "O128": 0.08, "O241": 0.07}}], "included_correction_for_periodic_images_eV": 0.32, "near_atoms_angstrom": {"Ga271": [-1.2, 0.14, -0.46], "O241": [0.17, 1.54, -1.06], "O128": [-1.23, 0.7, 1.49], "O133": [1.55, -0.04, 1.39], "O252": [0.53, -1.87, -0.94], "Ga6": [-0.02, -0.59, 2.34], "O139": [-0.72, -2.19, 1.5], "Al184": [1.86, 1.63, -1.49], "Ga5": [2.6, -1.23, 0.35], "Al172": [-0.56, -2.02, -2.32], "O235": [2.94, 0.26, -1.1], "Ga1": [0.4, -3.25, 0.36], "Al157": [-0.94, 2.8, -1.69], "O123": [1.0, 2.96, 1.48], "O258": [-0.27, -0.5, -3.44], "Ga11": [-0.8, 2.45, 2.37], "O208": [-2.32, -2.13, -1.9], "O141": [-3.99, 1.43, 1.03], "Al198": [3.69, -0.98, -2.12], "O134": [3.72, 2.11, 1.46], "O142": [4.42, -0.7, 0.84], "Ga4": [4.86, 1.08, 0.48], "O199": [5.25, 2.36, -1.07]}}, "change of HSE06's formation energy in a cell of twice the area, eV": 0.04}], "to_add_to_HSE06's_formation_energies_eV": {"with Ga from β-Ga₂O₃ that is in equilibrium with the element O": 4.9, "with Al from amorphous Al₂O₃ that is in equilibrium with the element O": -7.49}, "charges_tried_and_not_held": {"r²SCAN": {"−3": "an electron lay in the stack's own empty states, wholly or in part", "−4": "an electron lay in the stack's own empty states, wholly or in part"}}, "agreement_of_the_functionals": {"formation_energies_of_one_sign": "3 of 3"}, "run_times": ["r²SCAN relaxation in our DFT code (270 atoms): 60 s on 16 vCPUs (AMD EPYC).", "search of the defect's forms with the learned potential PET-MAD, 2 runs (270 atoms): 205 to 344 s each on 16 vCPUs (AMD EPYC).", "r²SCAN single point with a search for lower states in our DFT code (270 atoms): 108 s on 16 vCPUs (AMD EPYC).", "r²SCAN rough single points on the proposed forms in our DFT code, 2 runs (270 atoms): 101 to 154 s each on 16 vCPUs (AMD EPYC 9755).", "r²SCAN relaxation in our DFT code, 17 runs (270 atoms): 10 to 23 s each on one H100.", "relaxations with a learned potential, and not DFT, 6 runs (270 atoms): 7 to 24 s each on one shared H100.", "r²SCAN single point with a search for lower states in our DFT code, 3 runs (270 atoms): 12 to 14 s each on one H100.", "HSE06 relaxation in our DFT code (270 atoms): 278 s on 16 vCPUs (AMD EPYC).", "HSE06 single point with a search for lower states in our DFT code (270 atoms): 558 s on 32 vCPUs (AMD EPYC).", "HSE06 relaxation in our DFT code, 7 runs (270 to 540 atoms): 15 to 73 s each on one H100.", "HSE06 single point with a search for lower states in our DFT code, 5 runs (270 atoms): 35 to 59 s each on one H100.", "HISS single point with a search for lower states in our DFT code, 3 runs (270 atoms): 50 to 62 s each on one H100.", "HISS single point with a search for lower states in our DFT code (270 atoms): 734 s on 32 vCPUs (AMD EPYC).", "TASK single point with a search for lower states in our DFT code, 3 runs (270 atoms): 13 to 23 s each on one H100.", "TASK single point with a search for lower states in our DFT code (270 atoms): 107 s on 16 vCPUs (AMD EPYC)."]}